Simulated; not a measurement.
{"reaction": "SiMe3(NHSiMe3) → SiMe3 + NHSiMe3", "what": "Loss of NHSiMe3 from hexamethyldisilazane (HMDS) as a radical, in the gas", "ligands": {"Me": "methyl", "NHSiMe3": "trimethylsilylamido"}, "about": "Each species is calculated as one uncharged molecule in vacuum, in its lowest form found, whatever its form in a real solid, liquid or vapour. Molecules are chosen to fill series, and some have never been made.", "series": ["Loss of X from SiMe3X as a radical, in the gas"], "method": {"program": "The DFT code, in Gaussian basis sets, with all electrons and scalar relativity (X2C).", "structures": "Shapes, conformers and spins were searched with the learned potential OrbMol-v2. The lowest few of each spin were then relaxed in PBE0-D3(BJ), which also gave the harmonic vibrations. That used x2c-TZVPPall on C and H, and the energies' basis on other atoms.", "energies": "Single points on those structures, each with a search for lower electronic states, in x2c-TZVPPall (quadruple zeta from K on) with added diffuse functions, and with no counterpoise correction. Open shells are unrestricted, and so is a singlet where that lowers it. Each species has the spin that is lowest in ωB97M-V, which is the main method. ωB97M(2) is a double hybrid.", "CCSD(T)": "On restricted Hartree–Fock orbitals, in x2c-TZVPPall, plus MP2's change on going to x2c-QZVPPall with added diffuse functions. Hf to Hg instead have cc-pwCVTZ-PP and cc-pwCVQZ-PP, with core potentials. The valence is correlated, with any shells just under it, and the rest is frozen. It isn't extrapolated to a complete basis.", "thermal_terms": "An ideal gas at 1 bar, of rigid rotors with PBE0-D3(BJ)'s unscaled harmonic vibrations. The entropy of modes under about 100 cm⁻¹ is damped by Grimme's formula. Only one conformer counts, so entropies and free energies of floppy molecules are rough. All the methods share these terms, and the spin–orbit shift.", "charges_and_bond_orders": "Intrinsic charges and spin populations come from the DFT code's own form of intrinsic atomic orbitals, and bond orders are Wiberg–Mayer indices in similar orbitals.", "spin_orbit_coupling": "Only degenerate radicals' first-order lowering is counted, from their PBE0 orbitals, or for a free atom from the DFT code's built-in PBE atom."}, "check_against_measurements": "This reaction counts as unchecked, as the check had too few cases like it. On 36 measured main-group bond enthalpies (nearly all to H, halogens or alkyls, and none of them to Ga or In), ωB97M-V is off by a mean of 10 kJ/mol (3.1%), and passes the marks that were set beforehand.", "check_of_the_search": "Of 139 random reactions that were searched again, with 2.5 times the effort and other random starts, 0 of 263 species and 2 of 32 saddles came out over 4 kJ/mol lower. The largest fall in a barrier was 41 kJ/mol (13%). The reaction enthalpies moved by a mean of 0.1 kJ/mol (0.04%). That leaves out 1 whose repeat hadn't ended.", "products_less_reactants": {"enthalpy_at_298_K_kJ_per_mol": {"ωB97M-V": 489.3, "PBE0-D3(BJ)": 461.9, "r²SCAN-D4": 450.0, "ωB97M(2)": 488.7, "CCSD(T)": 484.1}, "agreement": "The 5 values agree on its sign. They span 39 kJ/mol, or 8% of ωB97M-V's.", "its_parts_kJ_per_mol": {"ωB97M-V electronic energy": 502.3, "spin–orbit shift": 0.0, "PBE0-D3(BJ) zero-point energy": -15.2, "heating to 298 K": 2.2}, "PBE0-D3(BJ)_entropy_at_298_K_J_per_mol_K": 199, "ωB97M-V_Gibbs_energy_at_1_bar_kJ_per_mol": {"298 K": 430, "500 K": 388, "700 K": 347}, "D3(BJ)_dispersion's_part_of_PBE0's_value_kJ_per_mol": 19.3}, "the_broken_bond_in_PBE0-D3(BJ)": {"ligand": "NHSiMe3", "distances_Å": {"Si–N": 1.733}, "bond_order": 0.86, "relaxed_force_constant_N_per_m": 394, "ligand's_intrinsic_charge_e": -0.37, "ligand's_Bader_charge_e": -0.79, "electronic_energy_to_part_the_unrelaxed_fragments_kJ_per_mol": 482, "their_relaxation_afterwards_kJ_per_mol": {"the rest": -1, "the ligand": -7}}, "ceilings_on_the_rate": {"method": "A rough ceiling, as no path was searched: the equilibrium constant, times the rate at which the two products would rejoin if every collision of hard spheres 5 Å across did so, and at most kT/h. A barrier to rejoining, a change of spin or the need to line up makes the real rate lower, perhaps by powers of ten. It's the forward rate alone, in the high-pressure limit, so a small molecule at a reactor's pressure can be far slower, and a surface far faster. The rates aren't checked against measurements, and an error of 10 kJ/mol changes one 8-fold at 300 °C. The methods share their entropies, whose error can be tenfold too, and isn't in the spread.", "200 °C": {"log10_of_the_rate_per_s": {"ωB97M-V": -33.7, "PBE0-D3(BJ)": -30.7, "r²SCAN-D4": -29.4, "ωB97M(2)": -33.6, "CCSD(T)": -33.1}, "spread_across_methods_in_powers_of_ten": 4.3, "in_ωB97M-V": {"set_by": "the products' parting", "ΔH_kJ_per_mol": 488, "log10_of_the_prefactor_of_exp(−ΔH/RT)_per_s": 20.2}}, "300 °C": {"log10_of_the_rate_per_s": {"ωB97M-V": -24.3, "PBE0-D3(BJ)": -21.8, "r²SCAN-D4": -20.7, "ωB97M(2)": -24.2, "CCSD(T)": -23.8}, "spread_across_methods_in_powers_of_ten": 3.6, "in_ωB97M-V": {"set_by": "the products' parting", "ΔH_kJ_per_mol": 487, "log10_of_the_prefactor_of_exp(−ΔH/RT)_per_s": 20.1}}, "400 °C": {"log10_of_the_rate_per_s": {"ωB97M-V": -17.7, "PBE0-D3(BJ)": -15.6, "r²SCAN-D4": -14.6, "ωB97M(2)": -17.6, "CCSD(T)": -17.3}, "spread_across_methods_in_powers_of_ten": 3.1, "in_ωB97M-V": {"set_by": "the products' parting", "ΔH_kJ_per_mol": 486, "log10_of_the_prefactor_of_exp(−ΔH/RT)_per_s": 20.0}}}, "species": [{"species": "SiMe3(NHSiMe3)", "name": "hexamethyldisilazane (HMDS)", "formula": "C6H19NSi2", "spin": "singlet", "starts_relaxed": {"by the learned potential": 32, "by DFT, until clearly higher": 2}, "in_PBE0-D3(BJ)": {"bonds_to_the_centre": [{"ligand": "Me", "count": 3, "distances_Å": {"Si–C": 1.874}, "bond_order": 0.85, "relaxed_force_constant_N_per_m": 280, "ligand's_intrinsic_charge_e": -0.32}, {"ligand": "NHSiMe3", "count": 1, "distances_Å": {"Si–N": 1.733}, "bond_order": 0.86, "relaxed_force_constant_N_per_m": 394, "ligand's_intrinsic_charge_e": -0.37}], "angles_degrees": {"C–Si–C": [108, 109, 110], "C–Si–N": [108, 110, 112]}, "centre's_charge_e": {"intrinsic": 1.3, "Bader": 2.94}, "dipole_moment_D": 0.47, "highest_filled_level_eV": -6.8, "orbital_gap_eV": 6.47, "zero_point_energy_kJ_per_mol": 624.8, "entropy_at_298_K_J_per_mol_K": 520, "strongest_harmonic_infrared_bands_[cm⁻¹,km/mol]": [[857, 183], [867, 127], [947, 331], [1181, 253], [1273, 225]], "atoms_Å": "Si 0.000 0.000 0.000; C 0.710 0.277 -1.712; H 1.127 -0.645 -2.123; H 1.507 1.024 -1.689; H -0.061 0.635 -2.398; C 1.370 -0.615 1.118; H 0.992 -0.833 2.119; H 1.813 -1.529 0.716; H 2.173 0.120 1.216; C -1.372 -1.268 -0.102; H -1.780 -1.488 0.887; H -1.008 -2.204 -0.532; H -2.190 -0.913 -0.734; C 1.619 3.297 0.466; Si 0.067 2.828 1.403; C -1.168 4.233 1.353; C 0.532 2.477 3.183; N -0.678 1.454 0.655; H 1.390 3.550 -0.571; H 2.348 2.483 0.459; H 2.101 4.161 0.929; H -0.763 5.126 1.835; H -2.089 3.967 1.878; H -1.428 4.495 0.325; H -0.349 2.202 3.768; H 0.990 3.351 3.654; H 1.244 1.651 3.247; H -1.682 1.515 0.580"}}, {"species": "SiMe3", "name": "trimethylsilicon", "formula": "C3H9Si", "spin": "doublet", "⟨S²⟩_in_ωB97M-V": 0.751, "starts_relaxed": {"by the learned potential": 16, "by DFT, until clearly higher": 1}, "in_PBE0-D3(BJ)": {"bonds_to_the_centre": [{"ligand": "Me", "count": 3, "distances_Å": {"Si–C": 1.879}, "bond_order": 0.93, "relaxed_force_constant_N_per_m": 273, "ligand's_intrinsic_charge_e": -0.28}], "angles_degrees": {"C–Si–C": [110]}, "centre's_charge_e": {"intrinsic": 0.85, "Bader": 2.1}, "centre's_intrinsic_spin_population": 0.89, "dipole_moment_D": 0.73, "highest_filled_level_eV": -5.2, "orbital_gap_eV": 3.71, "zero_point_energy_kJ_per_mol": 287.4, "entropy_at_298_K_J_per_mol_K": 337, "strongest_harmonic_infrared_bands_[cm⁻¹,km/mol]": [[725, 30], [860, 192], [1261, 46], [3029, 30], [3112, 22]], "atoms_Å": "Si 0.000 0.000 0.000; C 0.054 0.152 1.872; H -0.564 -0.611 2.349; H 1.072 0.048 2.250; H -0.323 1.133 2.182; C 1.090 1.308 -0.794; H 0.731 2.309 -0.529; H 1.080 1.225 -1.882; H 2.124 1.222 -0.457; C -1.767 0.159 -0.618; H -2.412 -0.603 -0.177; H -2.173 1.140 -0.350; H -1.819 0.059 -1.704"}}, {"species": "NHSiMe3", "name": "trimethylsilylaminyl radical", "formula": "C3H10NSi", "smiles": "C[Si](C)(C)[NH]", "spin": "doublet", "⟨S²⟩_in_ωB97M-V": 0.754}], "run_times": ["search over shapes, conformers and spins, with the learned potential OrbMol-v2, 3 runs (13 to 28 atoms): 18 to 98 s each on 4 vCPUs (AMD EPYC).", "PBE0-D3(BJ) relaxations and vibrations, in the DFT code (28 atoms): 66 s on 16 vCPUs (AMD EPYC).", "single points in four functionals, with PBE0's charges and bond orders, in the DFT code (28 atoms): 66 s on 16 vCPUs (AMD EPYC).", "PBE0-D3(BJ) relaxations and vibrations, in the DFT code, 2 runs (13 to 15 atoms): 30 to 78 s each on 4 vCPUs (AMD EPYC).", "single points in four functionals, with PBE0's charges and bond orders, in the DFT code, 2 runs (13 to 15 atoms): 47 to 106 s each on 4 vCPUs (AMD EPYC).", "CCSD(T) in a triple-zeta basis, and MP2 in a quadruple-zeta one, in the DFT code (28 atoms): 27 s on one H200.", "CCSD(T) in a triple-zeta basis, and MP2 in a quadruple-zeta one, in the DFT code, 2 runs (13 to 15 atoms): 43 to 155 s each on 16 vCPUs (AMD EPYC).", "PBE0-D3(BJ) single points of the two unrelaxed fragments, in the DFT code (15 atoms): 6 s on 8 vCPUs (AMD EPYC)."]}